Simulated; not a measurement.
{"formula": "Ca6Se5", "space_group": "C2/m", "property": "phonon spectrum", "method": {"name": "harmonic phonons by finite displacements in r²SCAN+rVV10", "program": "The DFT code for the forces and phonopy 4.13 for the interpolation, with our own scripts for the force constants and sums", "known_error": "In our tests of r²SCAN on insulators without moments, the highest optical frequency at Γ, without any longitudinal shift, was typically 1.3% from the measured one (91 crystals) and the entropy at 298 K 1.2% (62), with nine in ten within about 6 and 4%, but one soft polar mode was 30% too low."}, "notes": ["The force constants are from frozen waves at 6 distinct wavevectors, on a superlattice that is at least 14 Å across.", "The LO–TO splitting is from Born charges and ε∞ found by perturbation theory with r²SCAN.", "The sums over the modes are given whether or not the crystal survives to each temperature, and leave out anharmonicity and thermal expansion.", "An instability between the calculated wavevectors could be missed, as could a weak one to a uniform strain.", "The Debye temperature is that of a Debye spectrum with the same mean frequency, and can lie far from the usual one, which rests on the sound waves.", "The dispersion's lines are in the reciprocal axes of the conventional cell, and run from Γ up to the wave that doubles the primitive cell. A point with * is interpolated, which is least sure for the lowest branches, and can make a real mode imaginary. At ζ = 0 the longitudinal modes have their shift for that direction.", "Wavevectors q are in the reciprocal axes of the conventional cell. After ≡ comes the shortest equivalent one."], "caution": "The crystal's structure or ground state is in some doubt; see the notes after the results.", "values": {"has_imaginary_modes": false, "highest_frequency_cm-1": 256, "optical_frequencies_at_gamma_cm-1": [101, 105, 108, 110, 114, 116, 117, 127, 136, 136, 137, 142, 144, 146, 157, 162, 166, 169, 171, 182, 186, 187, 197, 197, 200, 207, 210, 216, 218, 250], "frequencies_at_zone_boundary_cm-1": {"q = (1, 0, 0) ≡ (0, 1, 0)": [64, 73, 79, 84, 87, 98, 106, 111, 114, 116, 117, 123, 128, 136, 139, 140, 145, 159, 160, 166, 171, 172, 184, 191, 197, 198, 199, 200, 208, 214, 233, 236, 253], "q = (0, 0, 1/2)": [65, 67, 84, 85, 101, 105, 108, 110, 111, 113, 117, 119, 126, 139, 142, 144, 152, 155, 155, 167, 178, 181, 182, 187, 188, 194, 202, 204, 209, 216, 218, 241, 256], "q = (1/2, 1/2, 0)": [65, 74, 77, 92, 97, 99, 105, 111, 111, 121, 122, 123, 125, 133, 135, 145, 149, 156, 162, 164, 182, 184, 187, 187, 190, 194, 196, 201, 213, 219, 221, 230, 239], "q = (1/2, 1/2, 1/2)": [70, 79, 82, 85, 89, 89, 92, 99, 108, 119, 124, 129, 130, 133, 144, 147, 152, 153, 162, 168, 174, 175, 185, 190, 193, 194, 201, 202, 204, 216, 225, 229, 252], "q = (1, 0, 1/2) ≡ (0, 1, 1/2)": [74, 80, 85, 86, 90, 94, 99, 101, 114, 114, 115, 127, 129, 143, 148, 149, 155, 156, 157, 167, 182, 182, 183, 189, 190, 194, 196, 198, 214, 219, 222, 226, 226]}, "dispersion_cm-1": {"(ζ, 0, 0)": {"ζ = 0": [0, 0, 0, 101, 107, 108, 110, 114, 116, 117, 127, 136, 136, 137, 143, 144, 146, 162, 162, 168, 169, 171, 185, 186, 187, 197, 199, 207, 210, 216, 218, 245, 250], "ζ = 1/2*": [71, 74, 81, 82, 98, 99, 107, 107, 111, 112, 120, 123, 124, 140, 146, 147, 155, 155, 156, 164, 182, 182, 184, 186, 191, 191, 199, 201, 214, 216, 223, 224, 246], "ζ = 1": [64, 73, 79, 84, 87, 98, 106, 111, 114, 116, 117, 123, 128, 136, 139, 140, 145, 159, 160, 166, 171, 172, 184, 191, 197, 198, 199, 200, 208, 214, 233, 236, 253]}, "(0, ζ, 0)": {"ζ = 0": [0, 0, 0, 101, 105, 108, 110, 114, 117, 117, 127, 136, 136, 137, 142, 144, 146, 157, 166, 169, 170, 171, 182, 186, 197, 197, 200, 203, 207, 216, 218, 245, 250], "ζ = 1/2*": [35, 42, 62, 93, 95, 107, 107, 109, 113, 116, 122, 123, 136, 142, 143, 143, 148, 153, 161, 164, 176, 177, 184, 185, 189, 199, 202, 203, 207, 215, 234, 241, 246], "ζ = 1": [64, 73, 79, 84, 87, 98, 106, 111, 114, 116, 117, 123, 128, 136, 139, 140, 145, 159, 160, 166, 171, 172, 184, 191, 197, 198, 199, 200, 208, 214, 233, 236, 253]}, "(0, 0, ζ)": {"ζ = 0": [0, 0, 0, 101, 105, 108, 110, 114, 116, 117, 128, 136, 136, 137, 144, 144, 146, 157, 162, 169, 171, 171, 186, 187, 187, 197, 198, 207, 210, 216, 218, 246, 250], "ζ = 1/4*": [38, 39, 58, 98, 103, 105, 108, 112, 113, 116, 125, 127, 130, 141, 141, 146, 151, 154, 159, 167, 175, 178, 182, 183, 191, 198, 200, 203, 212, 213, 219, 243, 254], "ζ = 1/2": [65, 67, 84, 85, 101, 105, 108, 110, 111, 113, 117, 119, 126, 139, 142, 144, 152, 155, 155, 167, 178, 181, 182, 187, 188, 194, 202, 204, 209, 216, 218, 241, 256]}}, "density_of_states": {"bin_width_cm-1": 20, "percent_of_modes": [0, 1, 2, 5, 10, 13, 12, 13, 9, 16, 10, 6, 3]}, "mean_frequency_cm-1": 151, "mean_frequency_by_element_cm-1": {"Ca": 170, "Se": 129}, "debye_temperature_of_the_mean_frequency_K": 290, "widest_gap_cm-1": 0, "zero_point_energy_meV_per_atom": 28.2, "vibrational_free_energy_meV_per_atom": {"50 K": 28, "100 K": 24, "200 K": 4, "298 K": -27, "600 K": -166, "1000 K": -410}, "vibrational_entropy_J_per_K_mol_atoms": {"50 K": 3.3, "100 K": 11.8, "200 K": 25.7, "298 K": 35.0, "600 K": 52.0, "1000 K": 64.6}, "isochoric_heat_capacity_J_per_K_mol_atoms": {"50 K": 7.6, "100 K": 16.9, "200 K": 22.4, "298 K": 23.8, "600 K": 24.6, "1000 K": 24.8}, "isochoric_specific_heat_at_298_K_J_per_g_K": 0.411, "mean_on_site_force_constant_N_per_m": {"Ca": 74, "Se": 86}, "rms_displacement_along_one_axis_at_298_K_Å": {"Ca": 0.102, "Se": 0.094}, "rms_displacement_along_one_axis_at_0_K_Å": {"Ca": 0.053, "Se": 0.043}, "rms_displacement_by_axis_at_298_K_Å": {"Ca": {"a": 0.102, "b": 0.102, "c": 0.102}, "Se": {"a": 0.094, "b": 0.093, "c": 0.094}}}, "structure": {"cell": {"a": 7.194, "b": 12.459, "c": 7.195, "beta": 109.5}, "sites": [["Ca", "4i", 0.2534, 0, 0.7481], ["Ca", "8j", 0.2471, 0.3355, 0.7477], ["Se", "2a", 0, 0, 0], ["Se", "4g", 0, 0.3324, 0], ["Se", "4h", 0, 0.1666, 0.5]], "relaxed_in": "r²SCAN+rVV10", "starting_structure": "a calculated one from the Alexandria database"}, "ground_state": {"method": "r²SCAN+rVV10", "program": "dft", "energy_above_hull_meV_per_atom": 50, "magnetic_order": "none"}, "notes_on_the_results": {"notes": ["The optical frequencies at Γ are without the shift of the longitudinal modes, which takes none above the highest.", "The zone's boundary is listed only where a wave doubles the cell. The softest mode there has 70% of its kinetic energy on Se and 30% on Ca. Se moves furthest.", "The spectrum has no gap wider than 6 cm⁻¹.", "The remaining notes are on the crystal's structure and ground state.", "At its size, the gap in r²SCAN+rVV10 is typically 20 to 40% too narrow, by our tests, and can be under half the real one."]}, "run_times": {"this_property": ["r²SCAN+rVV10 single point, 90 runs: from 15 s (11 atoms, 192 k-points) to 59 s (22 atoms, 96 k-points) on 16 vCPUs (AMD EPYC), summing to 58 min.", "r²SCAN DFPT permittivity and Born charges with their ground state (11 atoms, 135 k-points, further k-points of its own for the field's response): 68 s on 16 vCPUs (AMD EPYC).", "phonopy, phonon spectrum and thermal properties from given force constants (11 atoms): 4 s on 4 vCPUs (Intel Xeon).", "phonopy, phonon density of states from given force constants (11 atoms): 3 s on 4 vCPUs (Intel Xeon).", "phonopy, phonon dispersion from given force constants (11 atoms): 2 s on 4 vCPUs (Intel Xeon).", "Together these used 16 vCPU-hours."]}}